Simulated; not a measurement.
{"formula": "Li2AgF4", "space_group": "C2/c", "property": "electric field gradients and quadrupole couplings", "method": {"name": "r²SCAN", "program": "dft", "known_error": "In our tests on 74 crystals, none a known magnet or with a U, 83 quadrupole couplings lay typically 10% from the measured ones, but small ones can be far off, and in four salts with nearly degenerate d orbitals Fe's Mössbauer splittings were mostly 1.6 to 3 times too large."}, "notes": ["The gradients are for atoms at rest. Vzz is the tensor's principal value of largest size. A coupling is the size of eQVzz/h, for the isotope's tabulated quadrupole moment Q (Stone, IAEA, INDC(NDS)-0833, 2021). A site's number counts its element's sites in the structure's order.", "The gradients are those of the magnetic state, whose order, uneven filling of the orbitals or slight distortion can give a site a gradient or an asymmetry that the structure's symmetry forbids. Where it makes a site's atoms differ, the largest is given. An NQR line leaves out the hyperfine field of that order, which would split it.", "The remaining notes are on the crystal's structure and ground state.", "r²SCAN can choose the wrong magnetic order, or give one to a crystal that really has none."], "caution": "Some of these results are doubtful; see the notes after them.", "structure": {"cell": {"a": 11.107, "b": 5.766, "c": 4.976, "beta": 106.55}, "sites": [["Li", "4e", 0, 0.1275, 0.25], ["Li", "4e", 0, 0.6173, 0.25], ["Ag", "4c", 0.25, 0.25, 0], ["F", "8f", 0.1025, 0.3748, 0.1439], ["F", "8f", 0.1059, 0.123, 0.6622]], "relaxed_in": "r²SCAN", "starting_structure": "a calculated one from the Materials Project"}, "values": {"sites": {"Li1": {"Vzz_1e21_V_per_m2": 0.063, "asymmetry": 0.64, "Vzz_axis": "at 73° to its shortest bond (to F)", "isotope": "7Li", "quadrupole_coupling_size_MHz": 0.061, "highest_NQR_line_MHz": 0.033}, "Li2": {"Vzz_1e21_V_per_m2": 0.058, "asymmetry": 0.94, "Vzz_axis": "at 56° to its shortest bond (to F)", "isotope": "7Li", "quadrupole_coupling_size_MHz": 0.056, "highest_NQR_line_MHz": 0.032}, "Ag": {"Vzz_1e21_V_per_m2": -8.85, "asymmetry": 0.42}, "F1": {"Vzz_1e21_V_per_m2": 10.4, "asymmetry": 0.1}, "F2": {"Vzz_1e21_V_per_m2": 10.8, "asymmetry": 0.13}}}, "ground_state": {"method": "r²SCAN", "program": "dft", "energy_above_hull_meV_per_atom": 33, "magnetic_order": "antiferromagnetic"}, "notes_on_the_results": {"notes": ["Where the asymmetry is near 1, Vzz's sign and axis say little.", "The remaining notes are on the crystal's structure and ground state.", "Without a U, the gap in r²SCAN of a compound with moments on an open d shell can be several times too narrow."]}, "run_times": {"this_property": ["r²SCAN single point with electric field gradients (28 atoms, 144 k-points, spin-polarised): 37 s on 16 vCPUs (Intel Xeon)."]}}